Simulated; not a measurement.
{"formula": "CrH2P3O10·2H2O", "space_group": "P2/c", "property": "electronic permittivity and Born charges", "method": {"name": "HSE06 perturbation theory, with the ions held, on the structure from r²SCAN+U+rVV10 (U = 1 eV on Cr), in its magnetic order", "program": "dft", "known_error": "In our tests of HSE06 on 15 magnetic insulators, beside four in which it gave no value or didn't finish, the electronic permittivity was typically 6% from the measured one, and no crystal's mean error was much over 10%, except in two compounds of Eu, whose values were 20 and 51% too high, but no tested crystal was molecular or hydrogen-bonded or was made of layers or chains."}, "notes": ["The indices and the reflectance, at normal incidence, hold well below the gap and above the vibrations, and the polarisability is by Clausius and Mossotti's relation. A single permittivity is a mean over directions, and the single index and the reflectance follow from the mean electronic permittivity. The principal indices are listed lowest first, and the birefringence is their spread.", "Tensors have x along a and y in the plane of a and b, and a Born tensor is that of the atom at its site's listed position, with a row for each direction of the field. An element's sites are numbered in the structure's order.", "The structure's stability wasn't tested in HSE06.", "The remaining notes are on the crystal's structure and ground state.", "In our tests on oxides, the gap in r²SCAN with a U missed measured ones by 0.5 eV on average, and was about as often too wide as too narrow.", "r²SCAN+U+rVV10 can choose the wrong magnetic order, or give one to a crystal that really has none."], "caution": "The crystal's structure or ground state is in some doubt; see the notes after the results.", "values": {"electronic_permittivity": 2.49, "refractive_index": 1.58, "principal_refractive_indices": [1.554, 1.572, 1.609], "birefringence": 0.055, "reflectance_below_the_gap": 0.05, "electronic_polarisability_Å3_per_formula_unit": 17.8, "electronic_permittivity_tensor": [[2.43, 0, 0.03], [0, 2.59, 0], [0.03, 0, 2.45]], "born_charges_e": [{"site": "Cr", "mean": 3.28, "tensor": [[2.63, -0.07, 0.15], [0.41, 3.73, -0.03], [0.23, -0.5, 3.47]]}, {"site": "H1", "mean": 0.55, "tensor": [[0.83, 0.06, -0.05], [0.14, 0.36, 0.03], [0, 0.08, 0.45]]}, {"site": "H2", "mean": 0.49, "tensor": [[0.48, 0.2, 0.03], [0.16, 0.59, 0], [0.03, 0, 0.39]]}, {"site": "H3", "mean": 0.94, "tensor": [[1.07, 1.06, 0.17], [0.68, 1.34, 0.13], [0.15, 0.19, 0.4]]}, {"site": "P1", "mean": 3.78, "tensor": [[3.09, 0, -0.33], [0, 3.52, 0], [-0.52, 0, 4.72]]}, {"site": "P2", "mean": 3.72, "tensor": [[3.69, 0.12, 0.06], [-0.63, 3.98, -0.06], [0, 0.28, 3.5]]}, {"site": "O1", "mean": -1.68, "tensor": [[-1.08, 0.15, 0.09], [0.13, -1.29, 0.7], [0.05, 0.73, -2.66]]}, {"site": "O2", "mean": -1.62, "tensor": [[-1.3, -0.52, -0.26], [-0.74, -2.16, -0.6], [-0.35, -0.56, -1.41]]}, {"site": "O3", "mean": -1.73, "tensor": [[-1.72, -0.67, 0.78], [-0.79, -1.42, 0.51], [1.0, 0.59, -2.06]]}, {"site": "O4", "mean": -1.64, "tensor": [[-1.38, -0.57, -0.33], [-0.56, -2.4, -0.44], [-0.36, -0.54, -1.14]]}, {"site": "O5", "mean": -1.0, "tensor": [[-1.2, -0.37, -0.05], [-0.25, -1.1, -0.07], [-0.07, -0.13, -0.72]]}, {"site": "O6", "mean": -1.54, "tensor": [[-2.26, -0.28, -0.36], [-0.37, -1.52, -0.07], [-0.29, -0.02, -0.85]]}]}, "structure": {"cell": {"a": 7.821, "b": 4.896, "c": 11.789, "beta": 96.15}, "sites": [["Cr", "2a", 0, 0, 0], ["H", "4g", 0.2991, 0.0933, 0.3733], ["H", "4g", 0.4768, 0.0428, 0.8612], ["H", "4g", 0.5037, 0.3791, 0.3645], ["P", "2e", 0, 0.7533, 0.25], ["P", "4g", 0.2276, 0.4914, 0.0967], ["O", "4g", 0.0768, 0.0868, 0.8512], ["O", "4g", 0.1467, 0.3235, 0.5041], ["O", "4g", 0.145, 0.4426, 0.7142], ["O", "4g", 0.2026, 0.1908, 0.0751], ["O", "4g", 0.4104, 0.1229, 0.3464], ["O", "4g", 0.4209, 0.4446, 0.6243]], "relaxed_in": "r²SCAN+U+rVV10 (U = 1 eV on Cr)", "starting_structure": "a calculated one from the Materials Cloud three-dimensional crystals database, as copied in the data set Massive Atomic Diversity"}, "ground_state": {"method": "r²SCAN+U+rVV10", "program": "dft", "energy_above_hull_meV_per_atom": 9, "magnetic_order": "ferromagnetic", "kind_of_order_is_decided_in_this_method": false}, "notes_on_the_results": {"notes": ["Light that passes straight through the layers has indices of 1.564 and 1.609, which differ by 0.045.", "The remaining notes are on the crystal's structure and ground state.", "The magnetic order is undecided, since the lowest states are too close to rank with confidence.", "The gap depends on the order: in r²SCAN+U+rVV10 and on the same k-points, another state, with opposed spins and no net moment, has a gap that is 0.06 eV wider."]}, "run_times": {"this_property": ["HSE06 single point (44 atoms, 9 k-points, spin-polarised): 26 s on 16 vCPUs (AMD EPYC).", "HSE06 DFPT permittivity and Born charges with their ground state (44 atoms, 9 k-points, further k-points of its own for the field's response, spin-polarised): 5.7 min on 32 vCPUs (Intel Xeon).", "Together these used 3.2 vCPU-hours."]}}